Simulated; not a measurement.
{"formula": "Pd3SnTe", "space_group": "Pmc2_1", "property": "plasma frequency and Fermi velocity", "method": {"name": "r²SCAN", "program": "The DFT code and BoltzTraP2 26.3.1", "known_error": "In our tests on 28 metals, its plasma frequencies missed the measured ones by 13% in the median and were mostly too high, most of all in the magnets Fe and FeSn, at 1.7 and 2.6 times the measured."}, "notes": ["BoltzTraP2 interpolated the bands from 448 irreducible k-points. The sums over the Fermi surface are at 300 K, without spin–orbit coupling. The plasma frequency is Drude's, unscreened. All electrons are taken to have one mean free path λ, which isn't calculated. Correlations that make electrons heavier are left out."], "structure": {"cell": {"a": 4.399, "b": 8.303, "c": 5.528}, "sites": [["Pd", "2a", 0, 0.0485, 0], ["Pd", "2a", 0, 0.2935, 0.3814], ["Pd", "2b", 0.5, 0.2052, 0.7396], ["Sn", "2b", 0.5, 0.125, 0.2667], ["Te", "2a", 0, 0.3693, 0.8621]], "relaxed_in": "r²SCAN", "starting_structure": "a calculated one from the Alexandria database"}, "values": {"plasma_frequency_eV": 3.46, "rms_fermi_velocity_1e5_m_per_s": 4.58, "resistivity_times_mean_free_path_1e-16_ohm_m2": 19.9, "lowest_plasma_frequency_eV": 2.94, "highest_plasma_frequency_eV": 4.0, "resistivity_times_mean_free_path_along_best_axis_1e-16_ohm_m2": 15.3, "resistivity_times_mean_free_path_along_worst_axis_1e-16_ohm_m2": 27.7}, "ground_state": {"method": "r²SCAN", "program": "dft", "energy_above_hull_meV_per_atom": 91, "magnetic_order": "none"}, "notes_on_the_results": {"notes": ["The plasma frequency is 4.00 eV along a, 3.36 along c and 2.94 along b, with a root mean square of 3.46. On their own k-mesh, these sums have 0.44 states per eV and atom at the Fermi level.", "The resistivity times λ is 15.3 × 10⁻¹⁶ Ω m² along a, 20.4 along c and 27.7 along b, with a harmonic mean of 19.9."]}, "run_times": {"this_property": ["r²SCAN single point with band energies, 5 runs (10 atoms, 240 k-points): from 27 s (bands at 72 k-points) to 62 s (bands at 448 k-points) on 16 vCPUs (Intel Xeon), summing to 3.7 min.", "BoltzTraP2, band interpolation and Boltzmann transport, 3 runs (10 atoms, 8 bands): from 3 s (72 irreducible k-points) to 4 s (448 irreducible k-points) on 4 vCPUs (Intel Xeon), summing to 11 s.", "Together these used 60 vCPU-minutes."]}}